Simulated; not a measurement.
{"formula": "FrU(PO4)2", "space_group": "P-3m1", "property": "lattice thermal conductivity", "of": {"temperature_K": 300}, "method": {"name": "harmonic phonons by finite displacements in r²SCAN+U", "program": "Our DFT code for the forces and phonopy 4.13 for the interpolation, with our own scripts for the force constants and sums", "known_error": "In our tests of r²SCAN, 11 of 136 crystals with a measured structure had an imaginary mode, and in 7 crystals whose lowest mode was at 20i to 73i cm⁻¹, VASP's lay within 9 cm⁻¹ of it."}, "notes": ["The vibrations are calculated without spin–orbit coupling, which can shift them with such heavy atoms.", "The remaining notes are on the crystal's structure and ground state.", "Nearly all the compounds of Fr from which the hull is built are copies of like elements' compounds, so a missing competing phase is likelier than usual.", "The ground state's moments on uranium are the spins alone, without the orbital moments that spin–orbit coupling brings. The real moments on uranium, and their order, may be quite different, or they may vanish.", "In our tests on UO₂, CeO₂ and CeF₃, the gap in r²SCAN+U was about 1 to 3 eV too narrow (against the measured gaps in Chen and Kaltsoyannis, J. Phys. Chem. C 126, 11426, 2022; Lukens et al., Chemical Science, 2023; and Itoh et al., Journal of Luminescence, 2009).", "With spin–orbit coupling a gap in r²SCAN+U is usually too narrow, so it needn't be nearer the real one than the gap without.", "r²SCAN+U can choose the wrong magnetic order, or give one to a crystal that really has none."], "caution": "Some of these results are doubtful; see the notes after them.", "values": {"conductivity_W_per_m_K": null}, "structure": {"cell": {"a": 5.486, "c": 8.988}, "sites": [["Fr", "1a", 0, 0, 0], ["U", "1b", 0, 0, 0.5], ["P", "2d", "1/3", "2/3", 0.2919], ["O", "2d", "1/3", "2/3", 0.1274], ["O", "6i", 0.182, 0.818, 0.3598]], "relaxed_in": "r²SCAN+U (U = 1 eV on uranium)", "starting_structure": "a guess, made by putting other elements into another crystal's structure, with its cell estimated from like compounds, by learned potentials and a fit to DFT's volumes"}, "ground_state": {"method": "r²SCAN+U", "program": "our DFT code", "energy_above_hull_meV_per_atom": 0, "magnetic_order": "ferromagnetic", "kind_of_order_is_decided_in_this_method": false}, "notes_on_the_results": {"notes": ["No conductivity was calculated, since the Boltzmann equation needs every phonon to be real.", "There are imaginary modes at 4 of the 4 wavevectors that were calculated. The lowest calculated mode is 63i cm⁻¹ at Γ. It has 100% of its kinetic energy on O, and moves the atoms mostly perpendicular to c. O moves furthest. So the crystal would distort at 0 K, unless zero-point motion prevents it. Heat can make such a structure stable, which harmonic phonons can't show.", "The remaining notes are on the crystal's structure and ground state.", "The magnetic order is undecided, since the lowest states are too close to rank with confidence.", "The gap depends on the order: in r²SCAN+U and on the same k-points, another state, with opposed spins and no net moment, has a gap that is 0.06 eV wider."]}, "run_times": {"this_property": ["Our DFT code, r²SCAN+U single point (12 atoms, 72 k-points, spin-polarised): 46 s on 4 vCPUs (Intel Xeon).", "Our DFT code, r²SCAN+U single point, 41 runs (spin-polarised): from 35 s (12 atoms, 72 k-points) to 3.6 min (24 atoms, 36 k-points) on 16 vCPUs, summing to 66 min.", "Our DFT code, PBEsol+U single point, 5 runs (12 atoms, spin-polarised): from 6 s (36 k-points, light settings) to 25 s (240 k-points) on 4 vCPUs (Intel Xeon), summing to 69 s.", "Our DFT code, PBEsol+U search for the lowest filling of the orbitals, 2 runs (12 atoms, 18 k-points, spin-polarised, light settings): 5 to 41 s each on 4 vCPUs (Intel Xeon).", "Our DFT code, PBEsol+U relaxation (12 atoms, 75 k-points, spin-polarised, 6 steps): 46 s on 4 vCPUs (Intel Xeon).", "Our DFT code, PBEsol+U single point with band energies (12 atoms, 240 k-points, bands at 40 k-points, spin-polarised): 14 s on 16 vCPUs (Intel Xeon).", "Our DFT code, PBEsol+U single point with band energies (12 atoms, 240 k-points, bands at 21 k-points, spin-polarised): 30 s on 4 vCPUs (Intel Xeon).", "Our DFT code, PBEsol+U DFPT permittivity and Born charges with their ground state (12 atoms, 75 k-points, 144-point k-mesh for the field's response in a reduced basis, 600-point k-mesh for the sum of the electric susceptibility, spin-polarised): 2.4 min on 16 vCPUs (Intel Xeon).", "phonopy, phonon spectrum and thermal properties from given force constants (12 atoms): 4 s on 4 vCPUs (AMD EPYC).", "phonopy, phonon density of states from given force constants (12 atoms): 2 s on 4 vCPUs (AMD EPYC).", "Together these used 19 vCPU-hours."]}}